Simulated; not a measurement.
{"fragment": "Ni(CH3N(CH3)CHCH(CH3)O)", "formula": "NiC5H11NO", "face": "NiSi₂(111)", "about": "Part of a network of reactions for the thermal atomic layer deposition of NiSi2 on itself. The slab was cut from the crystal at rev-vdW-DF2's lattice (a = 5.437 Å), and is 10.9 Å thick, with its lowest 50% of atoms held and Si outermost. In rev-vdW-DF2 it had the lowest surface energy of 18 endings of 9 low-index faces that aren't polar, each in its smallest cell, at chemical potentials midway between those of the film's equilibria with its two neighbouring solids. In rev-vdW-DF2's tests of this slab with Cl, CO and an adatom, a finer k-mesh than the energies' moved an energy of adsorption by up to 0.02 eV (2.5%), a wider cell (where the site was the same) by 0.009 eV (1.1%), and more held layers by 0.01 eV (1.2%), where the percentages are of those energies' mean size.", "method": "Plane-wave PAW DFT. rev-vdW-DF2 made the structures and vibrations, from starts that learned potentials proposed, and r²SCAN+rVV10, optB88-vdW and RPBE are single points on those structures. optB88-vdW is close kin to rev-vdW-DF2, so their agreement shows little, and RPBE has no dispersion, so it binds large fragments too weakly. A star marks what is adsorbed. Each fragment is alone in its cell on a clean face, where a film that grows is crowded and rough. Energies are electronic, with no zero-point energy unless they say so. The slab is Ni36Si72, with its lowest 54 atoms held, in a cell of 1.15 nm² by 27.5 Å, with a dipole correction. Its k-mesh is 2×2 shifted for structures and 3×3 shifted for energies, which are extrapolated from a Gaussian smearing of 0.2 eV. Each energy had a search for lower electronic states. rev-vdW-DF2's also tested for a magnet, and the other methods have spin only where it found one. Free molecules and solids were relaxed in rev-vdW-DF2 too, in cells and meshes of their own, and each method has one cutoff for them and the slab. Atoms count as bonded within 1.22 times the sum of their covalent radii plus 0.1 Å, and hollows of different stacking aren't told apart. Wavenumbers are with the slab held still, so by the reduced mass the stretch of a bond to one of its atoms is too low, by up to about half where that atom is much the lighter.", "search": "The learned potential PET-MAD relaxed 112 starts, which were made by docking it at random sites. It then tried 96 changes to the lowest. Another learned potential relaxed 144 more starts. DFT relaxed 2 of the proposed structures.", "known_errors": ["Against 9 binding energies of H, O and small molecules on Ru, Rh and Ir, derived from measurements, the mean absolute error was 0.33 eV (29% of the mean size) in rev-vdW-DF2, 0.49 (43%) in r²SCAN+rVV10, 0.33 (29%) in optB88-vdW and 0.29 (25%) in RPBE. In rev-vdW-DF2, all of them were too strong. RPBE's error is mostly that of NH₃ and two alkanes, which it binds too weakly or not at all. In rev-vdW-DF2, 7 differences between them of over 0.2 eV (0.61 on average) were 25% off, and 100% had the right sign. So rev-vdW-DF2 missed our pass mark (0.2 eV and 25%, with differences under 50% off and 85% right in sign). Trends between faces are barely tested. No measured case had a halogen, a precursor or a large ligand, or was on Mo or a compound.", "In all 26 whole reactions that were checked against tabulated enthalpies (of metal halides, carbonyls and RuO₄), all four methods put the way from the gaseous precursor to the film too far uphill, by a mean 1.6 to 1.9 eV a molecule (47% to 57% of the mean size). Their spread doesn't show this error, and how it's shared among the steps is unknown.", "A random 75 early fragments were searched again, about three times as hard and from another seed. In rev-vdW-DF2 that found a state over 0.1 eV lower (3% of a mean formation energy) in 6 of them, by at most 0.8 eV. The larger ones among them had had about 50 to 65 starts on PET-MAD, where later ones have 112."], "first_starts_that_became_something_else_on_PET-MAD": {"Ni* + CH3N(CH3)CHCH(CH3)O*": 2, "Ni(CH3N(CH3)CHC(CH3)O)* + H*": 1, "NiO(CH3CHCHN(CH3)CH3)*": 1, "NiH(CH3N(CH2)CHC(CH3)O)* + H*": 1}, "formation_energy_eV": {"reaction": "Ni(solid) + 5 CH4(g) + H2O(g) + NH3(g) → Ni(CH3N(CH3)CHCH(CH3)O)* + 7 H2(g)", "rev-vdW-DF2": 2.94, "r²SCAN+rVV10": 3.34, "optB88-vdW": 2.81, "RPBE": 5.24, "range": "2.43 eV, 68% of their mean size (0.53 eV without RPBE)", "signs": "agree"}, "in_rev-vdW-DF2": {"bonded": "Ni to 3 Ni and 4 Si; O to 1 Si; C to 1 Si", "bonds_to_the_slab_Å": {"Ni1–Si(s)": [2.24, 2.27, 2.29, 2.4], "Ni1–Ni(s)": [2.57, 2.63, 2.64], "O8–Si(s)": [1.69], "C9–Si(s)": [1.97]}, "own_bonds_Å": {"C2–C6": 1.53, "C6–O8": 1.44, "C6–C9": 1.55, "Ni1–N11": 2.07, "C9–N11": 1.52, "N11–C12": 1.48, "N11–C16": 1.48}, "bader_charge_e": -1.43, "bader_charges_e": {"Ni1": -0.13, "C2": 0.03, "C6": 0.48, "O8": -1.33, "C9": -0.31, "N11": -0.92, "C12": 0.3, "C16": 0.3}, "work_function_eV": {"clean": 4.74, "with_it": 3.79}, "d_band_centre_of_the_bonded_atoms_when_clean_eV": -2.67, "largest_move_of_a_slab_atom_Å": 0.2, "poses_and_their_eV_above_it_on_the_structures_mesh": [["Ni to 3 Ni and 4 Si; O to 1 Si; C to 1 Si", 0.0], ["Ni to 3 Ni and 4 Si; O to 1 Si; C to 1 Si", 0.14]], "structure_Å": "Ni1 0.00 0.00 0.62; C2 3.99 -0.55 3.71; H3 4.98 -1.01 3.72; H4 3.31 -1.20 4.27; H5 4.05 0.42 4.23; C6 3.55 -0.35 2.26; H7 4.39 0.18 1.76; O8 3.44 -1.66 1.68; C9 2.36 0.62 2.03; H10 2.66 1.53 2.60; N11 0.95 0.24 2.45; C12 0.82 -0.97 3.29; H13 1.36 -1.81 2.82; H14 -0.24 -1.23 3.36; H15 1.22 -0.80 4.30; C16 0.34 1.38 3.17; H17 0.87 1.56 4.12; H18 0.39 2.28 2.54; H19 -0.72 1.16 3.37; Si(s) 0.01 0.09 -1.62; Ni(s) -1.91 -1.03 -0.75; Ni(s) 1.90 -1.04 -0.90; Ni(s) 0.10 2.29 -0.68; Si(s) 2.08 1.10 0.14; Si(s) 0.03 -2.19 0.02; Si(s) -1.88 1.19 0.09; Si(s) 3.82 -2.06 0.08"}, "run_times": ["a search for a fragment's poses with the learned potential PET-MAD (127 atoms): 1,167 s on 16 vCPUs (AMD EPYC).", "relaxations with a learned potential, and not DFT (127 atoms): 27 s on one shared H100.", "rev-vdW-DF2 relaxation of a slab, 3 runs (108 to 127 atoms): 33 to 235 s each on 16 vCPUs (AMD EPYC, Intel Xeon).", "rev-vdW-DF2 single point on a slab, with a search for lower electronic states, 3 runs (108 to 127 atoms): 26 to 305 s each on 16 vCPUs (AMD EPYC).", "r²SCAN+rVV10 single point on a slab, with a search for lower electronic states, 2 runs (108 to 127 atoms): 128 to 413 s each on 16 vCPUs (AMD EPYC, Intel Xeon).", "optB88-vdW single point on a slab, with a search for lower electronic states, 2 runs (108 to 127 atoms): 47 to 66 s each on 16 vCPUs (AMD EPYC).", "RPBE single point on a slab, with a search for lower electronic states, 2 runs (108 to 127 atoms): 45 s each on 16 vCPUs (AMD EPYC).", "rev-vdW-DF2 force constants of an adsorbate by finite differences in the DFT code, 4 runs (127 atoms): 519 to 777 s each on 16 vCPUs (AMD EPYC)."]}